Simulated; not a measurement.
{"formula": "C13H10CuN2O4", "space_group": "P2_1", "property": "magnetic ground state among collinear orders", "method": {"name": "r²SCAN+rVV10", "program": "dft", "known_error": "On insulators without a U in our tests, it told rightly whether a magnet has a net moment or is an antiferromagnet in 124 of 135, missed measured ordered moments by 0.4 μB on average, and gave an order to 9 of 22 that really have none. Its competing phases and elements may have used one too. Put on one zero, their energies agreed within 0.13 meV per atom in nine of ten, but about one magnetic run in fifty ended in another state."}, "notes": ["The moments are spins alone, and a site's is that within a sphere whose radius is about 0.4 of its atom's shortest bond.", "A label such as O1 counts that element's sites, in the structure's order.", "r²SCAN binds monovalent Cu in oxides too weakly against divalent Cu and the metal, by about 0.1 eV for each Cu atom in our test against measurement. So it makes Cu₂O unstable against CuO and Cu, though the real one is stable.", "Without a U, the gap in r²SCAN+rVV10 of a compound with moments on an open d shell can be several times too narrow."], "caution": "Some of these results are doubtful; see the notes after them.", "values": {"magnetic_order": "ferromagnetic", "kind_of_order_is_decided_in_this_method": false, "net_moment_μB_per_formula_unit": 1.0, "magnetisation_T": 0.041, "site_moments_μB": {"Cu": 0.68, "O1": 0.05, "O2": 0.06, "O3": 0.06, "O4": 0.06}, "list_of_orders": [{"order": "spins opposed in none of the Cu–Cu pairs at 5.03 Å, none at 5.14 Å and all at 12.30 Å", "energy_meV_per_magnetic_atom": 0.0}, {"order": "parallel spins", "energy_meV_per_magnetic_atom": 0}, {"order": "spins opposed in none of the Cu–Cu pairs at 5.03 Å, all at 5.14 Å and none at 12.30 Å", "energy_meV_per_magnetic_atom": 1.2}, {"order": "spins opposed in none of the Cu–Cu pairs at 5.03 Å, all at 5.14 Å and all at 12.30 Å", "energy_meV_per_magnetic_atom": 1.2}, {"order": "spins opposed in all of the Cu–Cu pairs at 5.03 Å, none at 5.14 Å and all at 12.30 Å", "energy_meV_per_magnetic_atom": 1.4}]}, "structure": {"cell": {"a": 6.635, "b": 6.072, "c": 14.333, "beta": 97.74}, "sites": [["N", "2a", 0.1088, 0, 0.1148], ["N", "2a", 0.1789, 0.1164, 0.2744], ["H", "2a", 0.0547, 0.2451, 0.0137], ["H", "2a", 0.1193, 0.552, 0.1289], ["H", "2a", 0.1656, 0.7951, 0.2305], ["H", "2a", 0.1908, 0.4511, 0.3018], ["H", "2a", 0.2754, 0.8665, 0.5785], ["H", "2a", 0.274, 0.3313, 0.7557], ["H", "2a", 0.354, 0.6469, 0.701], ["H", "2a", 0.3234, 0.257, 0.9267], ["H", "2a", 0.4082, 0.572, 0.8725], ["H", "2a", 0.386, 0.8773, 0.9859], ["Cu", "2a", 0.2319, 0.967, 0.4165], ["C", "2a", 0.0832, 0.1456, 0.5696], ["C", "2a", 0.0953, 0.2114, 0.0884], ["C", "2a", 0.1281, 0.3826, 0.1525], ["C", "2a", 0.1519, 0.9642, 0.2068], ["C", "2a", 0.1677, 0.3273, 0.2469], ["C", "2a", 0.2795, 0.0282, 0.6127], ["C", "2a", 0.3095, -0.0062, 0.7171], ["C", "2a", 0.3044, 0.1656, 0.7813], ["C", "2a", 0.3468, 0.7802, 0.7511], ["C", "2a", 0.3333, 0.1233, 0.8774], ["C", "2a", 0.3775, 0.7384, 0.8473], ["C", "2a", 0.3695, 0.9099, 0.9109], ["C", "2a", 0.449, 0.1565, 0.5731], ["O", "2a", 0.0178, 0.7474, 0.3764], ["O", "2a", 0.0393, 0.1367, 0.4811], ["O", "2a", 0.4314, 0.7695, 0.3708], ["O", "2a", 0.4541, 0.1444, 0.4855]], "relaxed_in": "r²SCAN+rVV10", "starting_structure": "a measured one from the Crystallography Open Database"}, "ground_state": {"method": "r²SCAN+rVV10", "program": "dft", "energy_above_hull_meV_per_atom": 238}, "notes_on_the_results": {"notes": ["By their coarse meshes of k-points, the list's energies can be several meV off.", "The magnetic order is undecided, since the lowest states are too close to rank with confidence. One of them has opposed spins and no net moment, and the values are for another.", "This is the lowest state found from 11 collinear starts. The list's distances and energies, per Cu, are from rougher runs with fewer k-points, on the structure relaxed from parallel spins. With the full k-points, and relaxed only where that promised a gain, the best other state lies within 0.1 meV per Cu of it. In the rougher runs, an opposed order at +1.4 meV per Cu has a gap in r²SCAN+rVV10 that is 0.09 eV wider than parallel spins'. The list leaves out further states, from +1.3 up."]}}